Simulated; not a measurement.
{"film": "amorphous In–Zn oxide (In:Zn = 1:5)", "defect": "an oxygen vacancy", "method": "Plane-wave PAW DFT in VASP 6.6.1, with the potentials In_d, Ga_d_GW, Zn, O and H, at 450 eV, in a periodic amorphous cell of about 72 metal atoms, made self-consistent at the one k-point (¼, ¼, ¼). Each run begins with a rough one in PBEsol, which in a charged cell gives a BRMIX warning, as it starts from neutral atoms. Every run is a single point at a structure that r²SCAN relaxed in our DFT code, in a cell that a learned potential had quenched. A defect's structure is a minimum from a search about one site. It needn't be the lowest there, nor its charge the stable one. The cell has one defect for about 100 O, and a uniform background cancels any charge. Its O are matched to the perfect film's by the least movement, which also names any vacant site, and a distance from the defect is from the nearest of that site and its H. r²SCAN and LAK are meta-GGAs, and HSE06 is a screened hybrid. A quadrupole coupling, as NMR sees it, is C_Q = eQV_zz/h, where V_zz is the largest principal value in size of the electric field gradient at the nucleus, with the atoms at rest and no spin. η is that tensor's asymmetry, from 0 to 1, and near 1 the sign of C_Q means little. Q is 2.85783 for ²H, −25.58 for ¹⁷O, 772 for ¹¹⁵In, 107 for ⁷¹Ga and 122 for ⁶⁷Zn, in mb (Pyykkö, Mol. Phys. 116, 1328, 2018), the last good to 8%. The cores are frozen, so their polarisation is left out. The atoms described are any H, any hydroxyl's O, the nearest metal to any H on metal and, where electrons are trapped, the nearby metal or pair of metals whose spheres gain most s electrons in r²SCAN. Beside an H, those must also match the metals that hold the electrons in our DFT code. If that leaves no O or no metal, the most changed one is added, which is that within 4 Å whose 1s level the defect moves most, up or down. In, Ga and Zn count as bonded to O within 2.65, 2.35 and 2.5 Å, and to H within 2.45, 2.2 and 2.25, and H to O within 1.3.", "film's_making": "The film is modelled by 6 cubic, periodic and stoichiometric cells of 150 atoms, with no surface and no hydrogen of their own. A learned potential cooled each from a melt, at 30 K/ps from 1,900 to 700 K, at no pressure. Most compositions were cooled more slowly, but those like this one then tend to crystallise. 2 more of this film's cells were dropped for beginning to crystallise. r²SCAN relaxed the cells to zero pressure, though a cube keeps a shear stress of about 1 GPa, and aged them: it put a vacancy (neutral, and +2) or a proton at each O, or a hydride beside each metal atom, relaxed, undid that and relaxed again, and kept any form that was over 0.04 eV lower with no O–O or metal–metal bond. A wider search can still find lower ones. A sputtered or ALD film isn't made so, and its structure may differ.", "known_errors": "Against PySCF's r²SCAN with all electrons in 11 small molecules, the gradients at In, Ga and Zn were on average 10 to 12% too small with the usual potentials, and 2 to 4% with semicore ones, which free the next s and p shells. With either they were about 4% too small at O, and 3% too large at H. In four cells of amorphous InGaZnO₄, semicore potentials raised In's by 10%, Ga's by 9% and Zn's by 4%. No value here is corrected for that. In five defects' cells with the usual potentials, a cutoff of 600 eV or four k-points moved an element's in r²SCAN by under 1% on average. No larger cell was tried, and no second code has repeated a film.", "lab_check": "Against seven measured couplings of Zn, Ga and O in crystalline oxides and hydroxides, r²SCAN's median miss was 20%, which misses our bar of 15%, LAK's 20% and HSE06's 18%. r²SCAN's were 20 to 26% too small at three Ga, 43% at the one Zn, and up to 17% too large at three O. With semicore potentials, which we tried afterwards, its median miss was 18%. We found none at In or H, or in a film.", "series": "Quadrupole couplings: oxygen vacancies in amorphous In–Zn oxide (In:Zn = 1:5)", "cell": {"name": "cell 1, site 129", "atoms_with_no_defect": "In12 Zn60 O78", "side_Å": 12.31, "film's_density_g/cm³": 5.92}, "charge": "0", "metals_about_the_vacant_site_in_the_perfect_film": "Zn4", "atoms_within_4_Å_of_the_defect_or_described_below,_by_their_numbers_in_this_cell,_xyz_in_Å": "the vacant site: 0.00 0.00 0.00; Zn 56: 0.68 -0.84 -0.82; Zn 67: -1.05 -0.88 0.94; Zn 20: -1.69 0.55 -1.14; Zn 46: 1.63 1.05 1.56; O 117: -1.82 0.98 1.77; O 93: 1.63 -2.46 -0.25; O 73: 1.41 -0.41 -2.59; O 146: 2.54 1.56 -0.10; O 81: 1.96 -0.64 2.46; O 79: -1.02 1.80 -2.53; O 91: -0.48 -2.21 2.44; O 103: -2.31 -2.39 0.50; Zn 30: -2.27 2.66 0.63; O 124: -2.81 -0.78 -2.06; Zn 51: 1.96 -2.53 1.69; Zn 17: 0.11 0.64 -3.65; O 75: -3.35 1.53 -0.58; O 87: 0.91 2.32 2.78; Zn 43: 2.35 2.35 -1.90; Zn 39: -0.92 1.83 3.29; Zn 21: 0.47 -1.16 3.72", "nuclei": [{"nucleus": "¹⁷O of atom 117", "is": "the most changed O within 4 Å", "neighbours_(and_how_many_O_each_metal_has)": "Zn at 1.96 Å (4 O), Zn at 1.97 Å (4 O), Zn at 2.08 Å (4 O), Zn at 2.18 Å (3 O)", "from_the_defect_Å": 2.72, "in_the_perfect_film": "Zn at 1.89 Å (4 O), Zn at 1.91 Å (4 O), Zn at 1.93 Å (4 O)", "moved_from_there_Å": 0.36, "in_the_perfect_film_in_r²SCAN": {"C_Q_MHz": 2.97, "η": 0.58}, "C_Q_MHz": {"r²SCAN": -1.74, "LAK": -1.69, "HSE06": -1.76}, "η": {"r²SCAN": 0.77, "LAK": 0.82, "HSE06": 0.75}}, {"nucleus": "⁶⁷Zn of atom 56", "is": "a metal with a share of the trapped electrons", "neighbours": "O at 1.96 and 1.96 Å; nearest metal Zn at 2.47 Å", "from_the_defect_Å": 1.36, "in_the_perfect_film": "O at 1.95, 1.97, 2.06, 2.12 and 2.38 Å; nearest metal Zn at 2.81 Å", "moved_from_there_Å": 0.98, "s_electrons_gained_in_r²SCAN": 0.11, "in_the_perfect_film_in_r²SCAN": {"C_Q_MHz": 23.0, "η": 0.84}, "C_Q_MHz": {"r²SCAN": 41.1, "LAK": 42.2, "HSE06": 42.4}, "η": {"r²SCAN": 0.16, "LAK": 0.19, "HSE06": 0.19}}, {"nucleus": "⁶⁷Zn of atom 20", "is": "a metal with a share of the trapped electrons", "neighbours": "O at 1.97, 1.99 and 2.00 Å; nearest metal Zn at 2.61 Å", "from_the_defect_Å": 2.11, "in_the_perfect_film": "O at 2.00, 2.00, 2.02 and 2.05 Å; nearest metal Zn at 2.76 Å", "moved_from_there_Å": 0.24, "s_electrons_gained_in_r²SCAN": 0.06, "in_the_perfect_film_in_r²SCAN": {"C_Q_MHz": -14.8, "η": 0.4}, "C_Q_MHz": {"r²SCAN": 9.3, "LAK": 9.7, "HSE06": 9.6}, "η": {"r²SCAN": 0.65, "LAK": 0.54, "HSE06": 0.56}}], "other_atoms_within_4_Å": {"columns": "the atom (and its neighbours), its distance from the defect in Å, C_Q in MHz in the perfect film in r²SCAN, the same here in r²SCAN, LAK and HSE06, and η here in r²SCAN", "rows": ["Zn 67 (3 O, was 4 O) 1.66 -20.4 -15.9 -16.6 -17.1 0.79", "Zn 46 (3 O, was 4 O) 2.49 -20.7 46.6 47.6 47.0 0.09", "O 93 (Zn4, was Zn5) 2.96 -1.85 1.64 1.52 1.65 0.75", "O 73 (Zn4) 2.98 -1.75 1.78 1.73 1.80 0.32", "O 146 (Zn4, was Zn5) 2.98 -1.97 -2.99 -2.85 -3.09 0.72", "O 81 (InZn3) 3.21 1.98 2.20 2.07 2.33 0.83", "O 79 (InZn3) 3.27 -1.76 -2.04 -1.89 -2.18 0.53", "O 91 (InZn3) 3.33 -0.78 1.83 1.70 1.94 0.37", "O 103 (Zn4) 3.36 -2.50 3.68 -3.53 3.84 0.99", "Zn 30 (4 O) 3.56 23.9 21.3 21.8 21.7 0.49", "O 124 (InZn3) 3.57 2.61 2.72 2.54 2.84 0.67", "Zn 51 (4 O) 3.62 -17.9 18.5 19.0 19.0 0.75", "Zn 17 (4 O) 3.71 15.7 18.0 18.4 18.3 0.68", "O 75 (InZn3) 3.73 5.83 5.88 5.48 6.14 0.47", "O 87 (InZn2) 3.73 4.73 4.93 4.58 5.16 0.70", "Zn 43 (4 O) 3.83 20.9 20.3 20.8 20.9 0.90", "Zn 39 (4 O) 3.88 -13.1 -8.3 -8.6 -8.7 0.92", "Zn 21 (4 O) 3.92 -19.2 -23.3 -23.7 -24.4 0.54"]}, "run_times": ["r²SCAN ground state, with core levels and field gradients, in VASP, 2 runs (149 to 150 atoms): 250 to 479 s each on 16 vCPUs (AMD EPYC).", "LAK ground state, with core levels and field gradients, in VASP (149 atoms): 497 s on 16 vCPUs (AMD EPYC).", "HSE06 ground state, with core levels and field gradients, in VASP (149 atoms): 1,376 s on 16 vCPUs (AMD EPYC)."]}